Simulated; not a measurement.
{"property": "hyperfine couplings of a paramagnetic defect, as ESR and ENDOR would see them", "host": "4H-SiC", "formula": "SiC", "defect": "Mg on a site of Si next to Si on a site of C", "symbol": "Mg_Si–Si_C", "charge": 1, "spin_S": "1/2", "lies_on": "the hexagonal site of Si and the quasi-cubic site of C", "method": "Every coupling is calculated by DFT, and not measured, in the plane-wave PAW program VASP 6.6.1 (a patched build), with the tensors as in Szász, Hornos, Marsman and Gali (Phys. Rev. B 88, 075202). Each is under its method's name: the screened hybrid HSE06; DD-PBE0, an unscreened hybrid with a share of 1/ε∞ = 0.151 of exact exchange (with ε∞ from r²SCAN in our DFT code); the meta-GGA r²SCAN; or the GGA PBEsol. With less exact exchange a trapped carrier tends to spread further. The cell has 160 sites, on r²SCAN's lattice from our DFT code, with the Γ point alone, a cutoff of 405 eV and the PAW files C, Mg_pv and Si_GW. The starting structure and the spin came from an earlier search over sites, shapes and spins, in r²SCAN and HSE06 in our DFT code. HSE06 relaxed it at that spin, aiming at forces under 0.05 eV/Å. Each method was then made self-consistent at that one structure and spin, from HSE06's orbitals. To show the one k-point's error, which is probably smaller in the hybrids, PBEsol was also run on a 2×2×2 Monkhorst–Pack mesh. The contact term includes VASP's perturbative term for the core's polarisation at C, which VASP finds with a GGA's potential in every method. It leaves out the frozen core's polarisation at Mg and Si. The calculation is scalar-relativistic, with no spin–orbit coupling, and so has no g shift and no orbital term. It has no vibrations either. Nuclear spins, moments and abundances are from EasySpin's table, after Stone (IAEA INDC(NDS)-0658 and 0650).", "lab_check": "For nuclei other than transition-metal guests' own, the method passed its check against 73 measured couplings of 45 centres: HSE06's median error in a coupling's size was 7%, with 65 within 30%. DD-PBE0's was 7%, r²SCAN's 10% and PBEsol's 19%. HSE06's median error in 16 measured quadrupole couplings' sizes was 8%, and 58 of 71 centres had the point group of their source's model. Signs weren't checked, and many of the measured values were read from abstracts or from others' tables. Another 8 measured centres have no finished calculation.", "known_error": "In tests in HSE06 on a few centres, the largest coupling of the atom with the most spin changed by up to 7% in a cell twice as large (5 centres, in SiC, AlN, Si₃N₄ and HfO₂), by up to 3% with a higher cutoff and finer grids (9 centres), and by under 1% when relaxed further (10). In the first two of those tests, weaker couplings changed by up to 11% and 6%. All of those were at the Γ point. For five more centres in smaller cells of InGaZnO₄, In₂O₃ and ZnO, three of them at a mean-value point, the higher cutoff and finer grids changed none by over 4%. In narrower gaps the spin reaches further, and the errors are larger: for Se⁺ in Si, in PBEsol, 512 sites on a mesh changed the nearest Si's coupling by about 20%, and a weaker one by over a factor of two. Each PAW file was tested on a few small radicals or free ions, against all-electron X2C in PySCF in the same functional, with the coupling's operator by our own code. Each isotope below has VASP's error in a for the worst test with s-like spin, and for the worst with pure p or d spin, whose a comes from polarisation alone, where there was such a test. Those errors are percentages of the all-electron HSE06 value, and a positive one lies on the side away from zero. With p or d spin, much of r²SCAN's and PBEsol's difference from HSE06 in a is this error in the core's treatment, so b and the atoms' spins compare the functionals more fairly. The field gradients weren't tested in that way. Quadrupole couplings of B, Zn, Ga, Ge and In may be somewhat off. Searching 61 defects again, with three times the random moves, found a lower state at 7 of their 183 stable charges (4%).", "definitions": "Couplings are for H = S·A·I, with the state's whole spin S, and include the sign of the isotope's magnetic moment. The isotropic part a is the contact term. The axial part b is half of the dipolar principal value of largest size, so an axial tensor has a + 2b along its axis and a − b across it. At g = 2, 28.0 MHz splits a line by 1 mT. Vzz is the electric field gradient's principal value of largest size, and η is |Vxx − Vyy|/|Vzz|. In the methods other than HSE06, b and Vzz are from the principal values whose axes lie nearest to HSE06's. An atom's spin is the net spin, in electrons, of all the space that is nearer to it than to any other atom, so a vacancy's is shared among its neighbours. The parts by angular momentum are those within its PAW sphere, which misses much of a diffuse orbital and can take in some of a neighbour's. Places are in Å from the defect's middle. They and the axes are in the Cartesian frame of the primitive cell below. A small v is a vacancy.", "notes": ["In the search this charge was never the lowest, at any Fermi level in the gap, so it would be seen only out of equilibrium, as after light or irradiation."], "structure_in_HSE06": {"in_words": "One Mg lies between the sites, with 6 C at 1.97 to 2.59 Å and 5 Si at 2.32 to 2.54 Å. One Si lies 0.92 Å from a 4-fold site of C, with 3 Si at 2.30 to 2.47 Å, 3 C at 2.31 to 2.74 Å and 1 Mg at 2.46 Å. A 4-fold site of Si is empty, 1.45 Å from the Mg and 1.00 Å from the Si. Those two atoms are 2.46 Å apart. A host's atom between the sites, with an empty site beside it, has sometimes just swung aside, with its bonds whole.", "atoms_as_element_x_y_z_spin": ["Mg -0.01 1.14 0.63 0.00", "Si 0.01 -1.00 -0.57 0.18", "C 1.57 0.68 -0.75 0.07", "C -1.58 0.69 -0.75 0.07", "C 0.00 -0.21 2.06 -0.01", "Si -0.01 -1.79 -2.73 0.01", "Si 1.65 2.57 -0.15 0.01", "Si -1.66 2.58 -0.15 0.01", "C -1.53 2.46 1.79 0.00", "C 1.53 2.47 1.80 0.00", "Si 1.61 -2.76 0.04 0.16", "Si -1.62 -2.77 0.04 0.16", "Si -1.58 0.67 2.56 0.00", "Si 1.58 0.68 2.56 0.00", "C 0.00 3.37 -0.69 0.00"]}, "spin_on_all_atoms_by_element": {"HSE06": {"C": 0.41, "Mg": 0.0, "Si": 0.59}, "DD-PBE0": {"C": 0.42, "Mg": 0.0, "Si": 0.58}, "r²SCAN": {"C": 0.43, "Mg": 0.0, "Si": 0.57}, "PBEsol": {"C": 0.44, "Mg": 0.01, "Si": 0.56}, "PBEsol on the mesh": {"C": 0.43, "Mg": 0.01, "Si": 0.57}}, "isotopes": {"²⁹Si": {"I": "1/2", "γ/2π_MHz/T": -8.465, "natural_abundance_percent": 4.6832, "tests_on_radicals": {"with s-like spin": {"all_electron_a_in_HSE06_MHz": -416, "VASP's_error_percent": {"HSE06": 1, "r²SCAN": -5, "PBEsol": 2}}, "with pure p spin": {"all_electron_a_in_HSE06_MHz": -145, "VASP's_error_percent": {"HSE06": 3, "r²SCAN": -15, "PBEsol": 8}}, "VASP's_error_in_b_in_HSE06_percent": -1}}, "²⁵Mg": {"I": "5/2", "γ/2π_MHz/T": -2.608, "Q_barn": 0.199, "natural_abundance_percent": 10.0, "tests_on_radicals": {"with s-like spin": {"all_electron_a_in_HSE06_MHz": -177, "VASP's_error_percent": {"HSE06": 0, "r²SCAN": -6, "PBEsol": 0}}, "VASP's_error_in_b_in_HSE06_percent": 1}}, "¹³C": {"I": "1/2", "γ/2π_MHz/T": 10.708, "natural_abundance_percent": 1.07, "tests_on_radicals": {"with s-like spin": {"all_electron_a_in_HSE06_MHz": 288, "VASP's_error_percent": {"HSE06": 1, "r²SCAN": 9, "PBEsol": 5}}, "with pure p spin": {"all_electron_a_in_HSE06_MHz": 83.2, "VASP's_error_percent": {"HSE06": 5, "r²SCAN": 40, "PBEsol": 19}}, "VASP's_error_in_b_in_HSE06_percent": 3}}}, "about_the_shells": "No symmetry was imposed on the runs. The approximate point group has those of the crystal's operations that keep the nearby atoms within 0.07 Å (0.2 Å in a flexible network, if its bonds match), and the main spins and their couplings within 15%, in HSE06 or on a mesh if one was run. Spins and tensors are averaged over it, since the supercell and its k-point often have less symmetry than the defect. Where they split like nuclei by more than that, the group found is too low. A shell is the nuclei of one element that lie about as far from the defect's middle and whose principal values match within about 5% of the largest, by symmetry or by chance. Its values are their mean, and its place, neighbours and axis are those of one of them. Only the defect's own atoms, those with the most spin and the most strongly coupled are given, and none that lies nearly as close to the defect's image in the next cell. The values are for one frozen structure, whose spin can be gathered on fewer atoms than ESR finds. A real centre that hops or tunnels between like distortions shows their average, and one on another of the host's sites may differ.", "approximate_point_group": "Cs", "shells": [{"nucleus": "²⁹Si", "count": 1, "role": "the defect's own and the one with the most spin in HSE06", "place_Å": "0.01 -1.00 -0.57", "neighbours": "3 Si at 2.30 to 2.47 Å, 2 C at 2.31 to 2.33 Å and 1 Mg at 2.46 Å", "spin_on_each_atom": {"HSE06": 0.182, "DD-PBE0": 0.18, "r²SCAN": 0.178, "PBEsol": 0.174, "PBEsol on the mesh": 0.175}, "spin_in_its_sphere_in_HSE06": {"s": -0.005, "p": 0.053, "d": 0.025}, "isotropic_a_MHz": {"HSE06": 58.2, "DD-PBE0": 45.6, "r²SCAN": 30.9}, "axial_b_MHz": {"HSE06": -22.2, "DD-PBE0": -21.4, "r²SCAN": -22.0, "PBEsol": -19.5, "PBEsol on the mesh": -19.7}, "principal_values_in_HSE06_MHz": [81.3, 79.4, 13.8], "axis_of_b_in_HSE06": "1.00 0.00 0.00"}, {"nucleus": "²⁵Mg", "count": 1, "role": "the defect's own", "place_Å": "-0.01 1.14 0.63", "from_the_nearest_atom_with_the_most_spin_Å": 2.46, "neighbours": "6 C at 1.97 to 2.59 Å and 5 Si at 2.32 to 2.54 Å", "spin_on_each_atom": {"HSE06": 0.004, "DD-PBE0": 0.004, "r²SCAN": 0.004, "PBEsol": 0.005, "PBEsol on the mesh": 0.005}, "spin_in_its_sphere_in_HSE06": {"p": 0.001, "d": 0.001}, "isotropic_a_MHz": {"HSE06": 1.02, "DD-PBE0": 0.96, "r²SCAN": 0.49, "PBEsol": 0.81, "PBEsol on the mesh": 0.77}, "axial_b_MHz": {"HSE06": -0.28, "DD-PBE0": -0.29, "r²SCAN": -0.27, "PBEsol": -0.31, "PBEsol on the mesh": -0.32}, "principal_values_in_HSE06_MHz": [1.41, 1.2, 0.46], "axis_of_b_in_HSE06": "1.00 0.00 0.00", "quadrupole_coupling_eQVzz/h_MHz": {"HSE06": -10.3, "DD-PBE0": -10.1, "r²SCAN": -10.3, "PBEsol": -9.91, "PBEsol on the mesh": -9.94}, "η_in_HSE06": 0.63}, {"nucleus": "²⁹Si", "count": 2, "place_Å": "-1.62 -2.77 0.04", "from_the_nearest_atom_with_the_most_spin_Å": 2.47, "neighbours": "3 C at 1.86 to 1.89 Å and 1 Si at 2.47 Å", "spin_on_each_atom": {"HSE06": 0.165, "DD-PBE0": 0.158, "r²SCAN": 0.157, "PBEsol": 0.142, "PBEsol on the mesh": 0.145}, "spin_in_its_sphere_in_HSE06": {"s": 0.013, "p": 0.067, "d": 0.009}, "isotropic_a_MHz": {"HSE06": -106, "DD-PBE0": -100, "r²SCAN": -113, "PBEsol": -92.2, "PBEsol on the mesh": -98.2}, "axial_b_MHz": {"HSE06": -23.5, "DD-PBE0": -22.5, "r²SCAN": -22.2, "PBEsol": -19.7, "PBEsol on the mesh": -20.1}, "principal_values_in_HSE06_MHz": [-153, -83.8, -81.7], "axis_of_b_in_HSE06": "0.78 0.56 -0.30"}, {"nucleus": "¹³C", "count": 2, "place_Å": "-1.58 0.69 -0.75", "from_the_nearest_atom_with_the_most_spin_Å": 2.33, "neighbours": "3 Si at 1.87 to 1.99 Å and 1 Mg at 2.14 Å", "spin_on_each_atom": {"HSE06": 0.073, "DD-PBE0": 0.071, "r²SCAN": 0.074, "PBEsol": 0.067, "PBEsol on the mesh": 0.067}, "spin_in_its_sphere_in_HSE06": {"s": 0.006, "p": 0.039}, "isotropic_a_MHz": {"HSE06": 38.7, "DD-PBE0": 36.6, "r²SCAN": 42.5, "PBEsol": 32.3, "PBEsol on the mesh": 33.3}, "core's_part_of_a_in_HSE06_MHz": -7.36, "axial_b_MHz": {"HSE06": 6.95, "DD-PBE0": 6.84, "r²SCAN": 7.12, "PBEsol": 6.32, "PBEsol on the mesh": 6.23}, "principal_values_in_HSE06_MHz": [52.6, 31.9, 31.7], "axis_of_b_in_HSE06": "0.82 -0.51 0.25"}, {"nucleus": "¹³C", "count": 2, "place_Å": "3.11 -1.91 -0.69", "from_the_nearest_atom_with_the_most_spin_Å": 3.24, "neighbours": "4 Si at 1.88 to 1.90 Å", "spin_on_each_atom": {"HSE06": 0.061, "DD-PBE0": 0.06, "r²SCAN": 0.062, "PBEsol": 0.059, "PBEsol on the mesh": 0.06}, "spin_in_its_sphere_in_HSE06": {"s": 0.004, "p": 0.033}, "isotropic_a_MHz": {"HSE06": 22.4, "DD-PBE0": 20.7, "r²SCAN": 27.1, "PBEsol": 17.5, "PBEsol on the mesh": 18.9}, "core's_part_of_a_in_HSE06_MHz": -6.53, "axial_b_MHz": {"HSE06": 6.31, "DD-PBE0": 6.27, "r²SCAN": 6.61, "PBEsol": 6.02, "PBEsol on the mesh": 6.03}, "principal_values_in_HSE06_MHz": [35.1, 16.3, 16.0], "axis_of_b_in_HSE06": "0.99 0.06 -0.09"}, {"nucleus": "²⁹Si", "count": 2, "place_Å": "4.64 -2.81 -0.05", "from_the_nearest_atom_with_the_most_spin_Å": 5.0, "neighbours": "4 C at 1.88 to 1.89 Å", "spin_on_each_atom": {"HSE06": 0.013, "DD-PBE0": 0.014, "r²SCAN": 0.014, "PBEsol": 0.014, "PBEsol on the mesh": 0.014}, "spin_in_its_sphere_in_HSE06": {"s": 0.002, "p": 0.006, "d": 0.003}, "isotropic_a_MHz": {"HSE06": -14.7, "DD-PBE0": -14.7, "r²SCAN": -16.0, "PBEsol": -14.9, "PBEsol on the mesh": -16.7}, "axial_b_MHz": {"HSE06": -2.44, "DD-PBE0": -2.43, "r²SCAN": -2.51, "PBEsol": -2.32, "PBEsol on the mesh": -2.37}, "principal_values_in_HSE06_MHz": [-19.5, -12.5, -11.9], "axis_of_b_in_HSE06": "0.73 -0.58 0.36"}, {"nucleus": "¹³C", "count": 2, "place_Å": "-1.56 -2.82 1.90", "from_the_nearest_atom_with_the_most_spin_Å": 3.44, "neighbours": "4 Si at 1.86 to 1.90 Å", "spin_on_each_atom": {"HSE06": 0.02, "DD-PBE0": 0.021, "r²SCAN": 0.021, "PBEsol": 0.021, "PBEsol on the mesh": 0.022}, "spin_in_its_sphere_in_HSE06": {"s": 0.001, "p": 0.011}, "isotropic_a_MHz": {"HSE06": 6.86, "DD-PBE0": 6.43, "r²SCAN": 8.0, "PBEsol": 5.61, "PBEsol on the mesh": 5.25}, "core's_part_of_a_in_HSE06_MHz": -2.17, "axial_b_MHz": {"HSE06": 2.4, "DD-PBE0": 2.42, "r²SCAN": 2.47, "PBEsol": 2.37, "PBEsol on the mesh": 2.5}, "principal_values_in_HSE06_MHz": [11.7, 4.62, 4.29], "axis_of_b_in_HSE06": "0.68 0.41 -0.61"}, {"nucleus": "²⁹Si", "count": 1, "place_Å": "-0.01 -1.79 -2.73", "from_the_nearest_atom_with_the_most_spin_Å": 2.3, "neighbours": "3 C at 1.87 to 1.90 Å and 1 Si at 2.30 Å", "spin_on_each_atom": {"HSE06": 0.008, "DD-PBE0": 0.009, "r²SCAN": 0.006, "PBEsol": 0.01, "PBEsol on the mesh": 0.011}, "spin_in_its_sphere_in_HSE06": {"s": -0.001, "p": -0.003, "d": 0.003}, "isotropic_a_MHz": {"HSE06": 10.0, "DD-PBE0": 9.29, "r²SCAN": 10.4, "PBEsol": 7.57, "PBEsol on the mesh": 7.5}, "axial_b_MHz": {"HSE06": 0.46, "DD-PBE0": 0.41, "r²SCAN": 0.55, "PBEsol": 0.34, "PBEsol on the mesh": 0.35}, "principal_values_in_HSE06_MHz": [10.9, 9.66, 9.5], "axis_of_b_in_HSE06": "0.00 0.35 0.94"}], "agreement_between_methods": {"about": "Each is against HSE06. The overlap is 1 − Σ|s − s′|/Σ(|s| + |s′|) over all atoms, and is 1 where their spins are the same. The counts and the mean are over the shells above that have a principal value of 5 MHz or more in HSE06, and the mean is of the changes' sizes, in the principal value whose axis lies nearest to that of HSE06's largest.", "DD-PBE0": {"overlap_of_the_atoms'_spins": 0.98, "shells_with_the_same_sign_of_a": "7 of 7", "same_strongest_shell": true, "mean_change_in_the_largest_principal_value_percent": 6}, "r²SCAN": {"overlap_of_the_atoms'_spins": 0.98, "shells_with_the_same_sign_of_a": "7 of 7", "same_strongest_shell": true, "mean_change_in_the_largest_principal_value_percent": 12}, "PBEsol": {"overlap_of_the_atoms'_spins": 0.93, "shells_with_the_same_sign_of_a": "7 of 7", "same_strongest_shell": true, "mean_change_in_the_largest_principal_value_percent": 20}}, "host_crystal": {"space_group": "P6_3mc", "primitive_cell_Å": ["3.0779 0.0000 0.0000", "-1.5390 2.6655 0.0000", "0.0000 0.0000 10.0772"], "supercell_matrix": [[0, 4, 0], [2, -1, -1], [-5, -2, 0]], "nearest_image_Å": 12.3}, "run_times": ["a rough start in PBEsol or PBEsol+U, an HSE06 relaxation, and the couplings in HSE06 and then in the three other methods, and in PBEsol on a mesh, in VASP (160 atoms): 3,225 s on 16 vCPUs (Intel Xeon)."]}